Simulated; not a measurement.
{"formula": "LaZn2Ga4", "space_group": "Cmmm", "property": "Bader charges", "method": {"name": "r²SCAN, with Bader's analysis of the density", "program": "our DFT code", "known_error": "In our tests on over 100 crystals, our DFT code's and VASP's mean charges of an element differed by 0.01 e in the median, and by about 0.3 e at most, in perchlorates, where our DFT code's match a calculation with all the electrons."}, "notes": ["Sites are numbered by element in the order of the structure's list, and are given only where an element's atoms differ by 0.05 e or more.", "A Bader charge is not an oxidation state: in a salt it's usually smaller, and in an alloy it also counts how the atoms share the space.", "Our own script averages the atoms' charges, and gives any maximum of the density on a bond between two like atoms of a non-metal or metalloid to those atoms.", "Electrons between the atoms, as in an electride, count as an atom's unless the density has a maximum there."], "values": {"mean_charges_e": {"La": 1.48, "Zn": -0.27, "Ga": -0.23}, "charges_of_unlike_sites_e": {"Ga1": -0.28, "Ga2": -0.19}, "mean_basin_volumes_Å3": {"La": 23.6, "Zn": 17.5, "Ga": 18.8}}, "structure": {"cell": {"a": 4.645, "b": 12.542, "c": 4.592}, "sites": [["La", "2a", 0, 0, 0], ["Zn", "4j", 0, 0.4043, 0.5], ["Ga", "4i", 0, 0.3051, 0], ["Ga", "4j", 0, 0.1847, 0.5]], "relaxed_in": "r²SCAN", "starting_structure": "a calculated one from the Alexandria database"}, "ground_state": {"method": "r²SCAN", "program": "our DFT code", "energy_above_hull_meV_per_atom": 101, "magnetic_order": "none"}, "run_times": {"this_property": ["Our DFT code, r²SCAN single point with Bader charges (7 atoms, 672 k-points): 62 s on 4 vCPUs (Intel Xeon)."]}}